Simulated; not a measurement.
{"formula": "Nb4AuC2", "space_group": "Cmcm", "property": "Mössbauer parameters", "of": {"nucleus": "197Au"}, "method": {"name": "r²SCAN", "program": "dft", "known_error": "Those of linear gold(I) were 11 to 38% too small, and those of square-planar gold(III) up to 1.9 mm/s off, most of all where the measured one is near zero."}, "notes": ["Spin–orbit coupling is left out, which can move the gradients at and beside Au. In our tests it moved some heavy elements' by next to nothing, and Bi's in Bi₂Se₃ by over half.", "The line was fitted to shifts from −1.47 to +2.45 mm/s, so one outside that range may be further off."], "structure": {"cell": {"a": 3.29, "b": 10.858, "c": 11.361}, "sites": [["Nb", "4a", 0, 0, 0], ["Nb", "4c", 0, 0.4118, 0.25], ["Nb", "8f", 0, 0.2544, 0.6018], ["Au", "4c", 0, 0.1103, 0.25], ["C", "8f", 0, 0.3681, 0.0601]], "relaxed_in": "r²SCAN", "starting_structure": "a calculated one from the Alexandria database"}, "values": {"sites": {"Au": {"isomer_shift_mm_per_s": null, "quadrupole_splitting_mm_per_s": 1.6, "Vzz_1e21_V_per_m2": 14.8, "asymmetry": 0.33, "Vzz_axis": "along a"}}}, "ground_state": {"method": "r²SCAN", "program": "dft", "energy_above_hull_meV_per_atom": 31, "magnetic_order": "none"}, "notes_on_the_results": {"notes": ["The parameters are for atoms at rest. Velocities are for the γ ray of 77.3 keV. The splitting has the sign of eQVzz, for the ground level's tabulated quadrupole moment Q of +547 mb (Stone, IAEA, INDC(NDS)-0833, 2021).", "At Au the isomer shift comes out as +6.13 mm/s.", "By Löwdin's projections in the DFT code, Au's d orbitals hold 9.46 electrons, and dxy + dx²−y² − (dxz + dyz)/2 − dz² is −0.02, with z along the axis of Vzz. These counts move charge from anions to cations, so they compare only between sites with like neighbours, and to about 0.03 electron. A positive imbalance makes Vzz more positive, but uneven p orbitals, which aren't counted, often outweigh it.", "The isomer shift is against a source in Pt, from the density at the nucleus by a straight line that is fitted to the measured shifts of 12 sites. It misses those by nearly a fifth of their range, so the shift isn't given as a value."]}, "run_times": {"this_property": ["r²SCAN single point with electric field gradients (14 atoms, 960 k-points): 2.8 min on 4 vCPUs (Intel Xeon).", "r²SCAN single point with electric field gradients on a coarser k-mesh as a check (14 atoms, 450 k-points): 34 s on 4 vCPUs (Intel Xeon).", "r²SCAN single point (14 atoms, 450 k-points): 15 s on 16 vCPUs (AMD EPYC).", "Together these used 17 vCPU-minutes."]}}